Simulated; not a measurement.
{"formula": "Li6WO6", "space_group": "R-3", "property": "Bader charges", "method": {"name": "r²SCAN, with Bader's analysis of the density", "program": "our DFT code", "known_error": "In our tests on over 100 crystals, our DFT code's and VASP's mean charges of an element differed by 0.01 e in the median, and by about 0.3 e at most, in perchlorates, where our DFT code's match a calculation with all the electrons."}, "notes": ["A Bader charge is not an oxidation state: in a salt it's usually smaller, and in an alloy it also counts how the atoms share the space.", "Our own script averages the atoms' charges, and gives any maximum of the density on a bond between two like atoms of a non-metal or metalloid to those atoms.", "The values leave out spin–orbit coupling.", "The remaining notes are on the crystal's structure and ground state.", "In a wide-gap oxide of Ti, V, Nb, Ta, Mo or W, the gap in r²SCAN is typically 0 to 15% below the measured edge of absorption, by our tests."], "values": {"mean_charges_e": {"Li": 0.89, "W": 3.12, "O": -1.42}, "mean_basin_volumes_Å3": {"Li": 3.1, "W": 8.5, "O": 15.7}}, "structure": {"cell": {"a": 7.805, "c": 6.94}, "sites": [["Li", "18f", 0.0301, 0.2659, 0.6742], ["W", "3a", 0, 0, 0], ["O", "18f", 0.0601, 0.2256, 0.1594]], "relaxed_in": "r²SCAN", "starting_structure": "a calculated one from the Open Quantum Materials Database"}, "ground_state": {"method": "r²SCAN", "program": "our DFT code", "energy_above_hull_meV_per_atom": 0, "magnetic_order": "none"}, "run_times": {"this_property": ["Our DFT code, r²SCAN single point with Bader charges (13 atoms, 325 k-points): 16 s on 4 vCPUs (Intel Xeon)."]}}